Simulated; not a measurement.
{"formula": "BaZnO2", "space_group": "Pna2_1", "property": "spin–orbit splittings at the band edges", "method": {"name": "r²SCAN with spin–orbit coupling", "program": "dft", "known_error": "In our tests on 11 semiconductors with no atom heavier than tellurium, r²SCAN's split-off energies were typically 5% under the measured ones (in Carrier and Wei, arXiv:cond-mat/0403409), while its gaps are usually too narrow, and its spin splittings have had only one test against measurement (Sakano et al., arXiv:1205.3005)."}, "notes": ["The bands, and so the gap, were made self-consistent with spin–orbit coupling, with no atom moved.", "Coordinates of k are in the reciprocal axes of the conventional cell.", "The remaining notes are on the crystal's structure and ground state.", "The gap in r²SCAN is typically 20 to 30% too narrow, by our tests."], "caution": "The crystal's structure or ground state is in some doubt; see the notes after the results.", "structure": {"cell": {"a": 6.34, "b": 7.34, "c": 5.863}, "sites": [["Ba", "4a", 0.1419, 0.1114, 0], ["Zn", "4a", 0.0762, 0.633, 0.0057], ["O", "4a", 0.0027, 0.4168, 0.8245], ["O", "4a", 0.1166, 0.1587, 0.4446]], "relaxed_in": "r²SCAN", "starting_structure": "a calculated one from the Alexandria database"}, "values": {"r²SCAN_gap_without_the_coupling_eV": 2.72, "r²SCAN_gap_with_the_coupling_eV": 2.71, "valence_top_at": "near k = (0.25, 0.5, 0.17)", "conduction_bottom_at": "Γ", "valence_spin_splitting_meV": 19, "conduction_spin_splitting_meV": 0, "conduction_spin_splitting_coefficient_α_eV_Å": "under 0.05"}, "ground_state": {"method": "r²SCAN", "program": "dft", "energy_above_hull_meV_per_atom": 79, "magnetic_order": "none"}, "notes_on_the_results": {"notes": ["Without the coupling, neither edge is a threefold level that lies clear of the other bands, so no split-off energy is given.", "Spins at the valence edge: the band's two branches lie 19 meV apart, with their spins along [0 1 0]. The edge is a valley away from the k-points at which time reversal makes them meet, so it has no linear coefficient. Of such points the band comes nearest to the edge at the zone-boundary point k = (0.5, 0, 0), 48 meV lower, near which its branches part by 2αk, with α of 0.22 eV Å along [1 0 0], 0.08 along [0 0 1], and next to nothing at right angles to both.", "Spins at the conduction edge: the band's two branches lie within 1 meV of each other. Near Γ they have no splitting that is linear in k, or one with a coefficient under 0.05 eV Å. The fit gives about 0.019, which is too small to be resolved here.", "The remaining notes are on the crystal's structure and ground state.", "The crystal lies 79 meV per atom above another structure of this formula, a measured one (COD 1540010) in space group P3_121."]}, "run_times": {"this_property": ["r²SCAN+SOC single point with band energies (16 atoms, 36 k-points, with a search for the band edges over many further k-points): 74 s on 16 vCPUs (AMD EPYC)."]}}